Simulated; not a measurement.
{"formula": "Hf2Fe3Zn", "space_group": "P6_3/mmc", "property": "magnetocrystalline anisotropy and orbital moments", "method": {"name": "r²SCAN with spin–orbit coupling, in the projected form, by second variation, summed by tetrahedra, without the spins' canting", "program": "dft", "known_error": "On 20 ferromagnetic metals in our tests, given their measured structures and orders, it had the measured easy direction for 16 and the anisotropy constant within a factor of two for 10, but another order can reverse its sign. r²SCAN has no unique form for spins that can tilt. On 60 random magnets with small cells, in the DFT code but with smearing, older PAW data and coarser k-meshes, the spin–orbit part in its multicollinear form, which we trust less, differed from the projected form's by a median of 21%, and had the other sign for 6."}, "notes": ["In the calculated order, spins are parallel out to 4.32 Å, and opposed in all of the Fe–Fe pairs at 4.34 Å and in 2/5 at 4.98 Å. The real crystal's pattern can be another.", "With so heavy an element, second variation can be a third off a self-consistent result.", "The anisotropy is for 0 K, and includes the dipolar energy. We haven't tested the orbital moments against measurements.", "The remaining notes are on the crystal's structure and ground state.", "r²SCAN puts the magnetic metals Cr, Fe and Co too low in energy beside many of their compounds, so one that has been made can seem unstable, most of all where that element is among its competing phases.", "r²SCAN can give a metal moments that are too large, or that the real one lacks, and can choose the wrong order."], "structure": {"cell": {"a": 4.987, "c": 8.166}, "sites": [["Hf", "4f", "1/3", "2/3", 0.0626], ["Fe", "6h", 0.8292, 0.6584, 0.25], ["Zn", "2a", 0, 0, 0]], "relaxed_in": "r²SCAN", "starting_structure": "a calculated one from the Alexandria database"}, "values": {"anisotropy_constant_MJ_per_m3": 2.24, "anisotropy_energy_meV_per_magnetic_atom": 0.41, "easy_axis": "c", "direction_is_clear_of_the_k_point_error": true, "orbital_moments_μB": {"spins along c": {"Hf": -0.033, "Fe": 0.045}, "spins along a": {"Hf": -0.023, "Fe": 0.055}}}, "ground_state": {"method": "r²SCAN", "program": "dft", "energy_above_hull_meV_per_atom": 59, "magnetic_order": "antiferromagnetic"}, "notes_on_the_results": {"notes": ["Spin–orbit coupling is added to the collinear state by second variation. In r²SCAN the spin moments within atomic spheres are Hf ±0.21, Fe ±2.37 μB.", "The easy axis is c. Spins at right angles to it, along a, cost 0.41 meV per magnetic atom more, so K = 2.24 MJ/m³, to within about 0.12 from the k-points and how they are summed.", "In meV per magnetic atom, the energy along a less that along c is made of +0.53 from spin–orbit coupling in second variation with smearing, −0.04 from removing the smearing and −0.08 from the dipolar fields between the atoms (without a sample's shape). Half the change in each element's spin–orbit energy is Hf +0.19, Fe +0.35, Zn +0.02. That splits what two elements cause together equally between them, and would add up to the first part if second order were exact.", "Orbital moments are means over a site's atoms, projected on orthogonalised (Löwdin) atomic orbitals, in second variation, and positive where parallel to the atom's spin.", "The dipolar part is summed over the spin density of the run without spin–orbit coupling. It leaves out each atom's field on itself, taking an atom to be all the points that lie nearest to it.", "In its projected form, r²SCAN sees the spin density only along the direction that is being tested, so a tilt of the spins away from that direction has no exchange field. Symmetry lets the spins cant when they lie along some of these directions. The projected form leaves out the energy of that canting, which can exceed the whole anisotropy, and reverse its sign.", "The finest k-mesh has 2,560 points. The directions' energies are summed on it by tetrahedra, which have no smearing but converge more slowly with the k-mesh. The density, the spin and orbital moments and the elements' shares have a Gaussian smearing of 0.1 eV. The PAW data and the cutoff, of 561 eV, are the defaults of the DFT code."]}, "run_times": {"this_property": ["r²SCAN single point (12 atoms, 320 k-points, spin-polarised): 40 s on 4 vCPUs (Intel Xeon).", "NumPy and SciPy, dipolar sum over the spin density: 7 s on 4 vCPUs (Intel Xeon).", "r²SCAN single point with force-theorem magnetic anisotropy, continued from the converged state (12 atoms, 320 k-points, 2,560-point k-mesh for the non-self-consistent bands, spin-polarised): 8.6 min on 4 vCPUs (Intel Xeon).", "Together these used 37 vCPU-minutes."]}}